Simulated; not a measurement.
{"formula": "Ba2Rh4Sb3As", "space_group": "P-4m2", "property": "Bader charges", "method": {"name": "r²SCAN, with Bader's analysis of the density", "program": "our DFT code", "known_error": "In our tests on over 100 crystals, our DFT code's and VASP's mean charges of an element differed by 0.01 e in the median, and by about 0.3 e at most, in perchlorates, where our DFT code's match a calculation with all the electrons."}, "notes": ["Sites are numbered by element in the order of the structure's list, and are given only where an element's atoms differ by 0.05 e or more.", "A Bader charge is not an oxidation state: in a salt it's usually smaller, and in an alloy it also counts how the atoms share the space.", "Our own script averages the atoms' charges, and gives any maximum of the density on a bond between two like atoms of a non-metal or metalloid to those atoms.", "Electrons between the atoms, as in an electride, count as an atom's unless the density has a maximum there.", "The values leave out spin–orbit coupling.", "The remaining notes are on the crystal's structure and ground state.", "The magnetic orders were compared without spin–orbit coupling, which is strong on Rh, and can change which is lowest."], "caution": "The crystal's structure or ground state is in some doubt; see the notes after the results.", "values": {"mean_charges_e": {"Ba": 1.26, "Rh": -0.6, "Sb": 0.06, "As": -0.32}, "charges_of_unlike_sites_e": {"Rh1": -0.55, "Rh2": -0.55, "Rh3": -0.65, "Sb1": 0.18, "Sb2": 0.0}, "mean_basin_volumes_Å3": {"Ba": 24.4, "Rh": 21.2, "Sb": 23.6, "As": 20.4}}, "structure": {"cell": {"a": 4.621, "c": 10.538}, "sites": [["Ba", "2g", 0, 0.5, 0.2579], ["Rh", "1a", 0, 0, 0], ["Rh", "1b", 0.5, 0.5, 0], ["Rh", "2g", 0, 0.5, 0.6121], ["Sb", "1c", 0.5, 0.5, 0.5], ["Sb", "2g", 0, 0.5, 0.8725], ["As", "1d", 0, 0, 0.5]], "relaxed_in": "r²SCAN", "starting_structure": "a calculated one from the Alexandria database"}, "ground_state": {"method": "r²SCAN", "program": "our DFT code", "energy_above_hull_meV_per_atom": 72, "magnetic_order": "ferromagnetic", "kind_of_order_is_decided_in_this_method": false}, "notes_on_the_results": {"notes": ["The remaining notes are on the crystal's structure and ground state.", "The magnetic order is undecided, since the lowest states are too close to rank with confidence. DFT often gives a metal weak moments that the real one lacks, so this one's may not be real."]}, "run_times": {"this_property": ["Our DFT code, r²SCAN single point with Bader charges (10 atoms, 512 k-points, spin-polarised): 51 s on 16 vCPUs (AMD EPYC)."]}}